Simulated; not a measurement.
{"material": "amorphous TiO₂", "defect": "Au in place of Ti", "method": "These results are calculated by density functional theory, in the hybrid HSE06 unless a key names another functional. The film is modelled by 6 periodic cells, with no surface, which were chosen from 8 for a low energy and a wide gap. First the learned potential PET-MAD-S 1.6 quenched them from the melt at about 50 K/ps, with springs to keep hot anions from pairing. r²SCAN then aged each by keeping whichever of over 100 local disturbances lowered it, and r²SCAN+rVV10 relaxed it to zero stress. Plain r²SCAN then relaxed its atoms once more. Each site is a random Ti atom of a cell. The film only relaxes about the defect, and isn't melted or annealed with it, so an impurity that was there during growth may be bonded otherwise. Our plane-wave PAW DFT code relaxed each charge at fixed volume and spin, first in r²SCAN (500 eV) from distorted starts and from the neighbouring charges' structures, and then in HSE06 (450 eV) from the best of those, at Γ. Spin–orbit coupling and zero-point motion are left out. Charged cells have Kumagai and Oba's correction, and vertical levels that of Gake et al., both in our own code, with the film's dielectric constants from perturbation theory in r²SCAN, at Γ in one to three of its cells.", "known_error": "In our tests, mostly on vacancies, H and main-group guests in oxides and nitrides, a site's thermodynamic level in HSE06 moved by 0.05 eV in VASP at the same structures (root mean square), by 0.2 in a cell four times as large, and by 0.2 with 60% more starts, which moved a mean of six sites by 0.1. Most hardly moved, and a few by 1 eV or more. Those starts moved HSE06's vertical levels by 0.4 eV, and formation energies in both HSE06 and r²SCAN by 0.2, apart from two sites in Si₃N₄. Where we compared them, HSE06's gaps of such cells lay from about 1.5 eV under measured ones (SiO₂ and AlN) to about 1 over (Nb₂O₅), so whether a level near an edge is in a real film's gap isn't settled.", "check_against_measurements": "In HSE06, eleven vertical levels in amorphous oxides were 0.9 eV from measured absorption, photoemission and detrapping energies (root mean square), which misses our bar of 0.6, though an absorption also has the attraction that these leave out. The error in a change was 1.2 eV, against 2.1 for predicting none. HSE06's thermodynamic levels in two silicate glasses failed against redox potentials in melts: under 80% of pairs were in order, and changes were worse than predicting none. A melt compensates each charge and these cells don't, and the errors follow the defect's charge, by about 1 eV for each unit.", "definitions": "A level is the Fermi level at which two relaxed charges are equal in energy, whatever barrier lies between them. A vertical level keeps the atoms of its first charge, and has no attraction between electron and hole. Each method's edges are its own highest filled and lowest empty levels of the same cell with nothing added. They can be tail states, and they and the film's own traps can lie on the miscoordinated atoms that a fast quench leaves. U is the level at which a charge gains an electron less that at which it loses one. It is given only at sites where every carrier is on or beside the defect, and the spin on the Au changes in both steps with no bond between anions made or broken, so its mean needn't be the difference of the mean levels. A carrier counts as spread if under about half of it lies in a sphere of 15 atoms' volume. So small a cell can't hold a shallow, hydrogen-like state. A state with no unpaired electron is spin-restricted. Each method has its own state of each charge, which is the lowest that it found, except that one with a spread carrier has to be 0.7 eV lower to count, and one with a carrier trapped elsewhere 0.5 eV. Charges that weren't tried can be lower, as the film itself can trap further carriers. A bond is any contact within 0.45 Å of the covalent radii's sum that no third atom bridges at over 80°. Formation energies have the Fermi level at the method's own valence edge, and exchange atoms with fcc Au and ω-Ti. They leave out what the glass itself gained, where undoing the defect shows a gain. If the Au held all the change, its formal valence would be the charge plus 4. An atom's spin or share is that in its Voronoi cell.", "charges_tried": ["0", "−1", "−2", "−3"], "site": "5 of 6", "place_angstrom": [7.19, 5.58, 5.88], "bonds_of_the_Ti_that_was_there_in_r2scan": "O at 1.84, O at 1.92, O at 1.94, O at 1.96, O at 2.01, O at 2.19 Å", "the_host_cells_atoms_by_number_of_bonds_in_r2scan": {"O": {"2": 16, "3": 49, "4": 7}, "Ti": {"5": 12, "6": 21, "7": 3}}, "structure_before_relaxing_made_from_the_r2scan_host": {"lattice_angstrom": [[10.598, 0.088, -0.123], [0.089, 10.547, -0.091], [-0.128, -0.089, 11.126]], "positions_angstrom": {"O1": [3.13, 9.48, 5.54], "O2": [3.75, 8.34, 9.42], "O3": [0.63, 1.91, 8.08], "O4": [7.34, 2.26, 3.4], "O5": [7.53, 2.37, 9.15], "O6": [6.27, 10.16, 5.37], "O7": [8.81, 9.53, 0.02], "O8": [8.12, 7.13, 4.63], "O9": [8.92, 0.26, 5.01], "O10": [9.63, 1.46, 10.42], "O11": [5.44, 4.07, 9.72], "O12": [1.95, 5.38, 2.14], "O13": [6.67, 7.08, 6.96], "O14": [5.39, 8.2, 3.67], "O15": [3.64, 4.04, 0.66], "O16": [0.79, 0.66, 3.8], "O17": [9.02, 5.43, 6.49], "O18": [6.1, 1.52, 6.97], "O19": [10.34, 7.64, 5.94], "O20": [7.91, 5.31, 10.35], "O21": [2.17, 3.1, 3.22], "O22": [5.11, 6.12, 11.08], "O23": [2.23, 6.89, 5.01], "O24": [5.13, 3.42, 3.04], "O25": [3.52, 4.98, 4.67], "O26": [7.21, 5.79, 2.03], "O27": [8.35, 9.03, 6.47], "O28": [0.64, 10.0, 6.58], "O29": [6.01, 10.56, 2.42], "O30": [3.5, 0.93, 7.66], "O31": [9.66, 4.08, 8.82], "O32": [0.9, 4.98, 6.38], "O33": [2.56, 6.31, 10.87], "O34": [4.18, 6.16, 2.51], "O35": [1.37, 2.35, 0.89], "O36": [4.38, 1.67, 1.07], "O37": [5.25, 1.43, 9.38], "O38": [9.12, 7.21, 8.45], "O39": [0.69, 5.95, 9.11], "O40": [3.6, 5.98, 8.48], "O41": [7.16, 1.04, 0.64], "O42": [3.0, 0.09, 2.86], "O43": [9.89, 7.13, 0.0], "O44": [0.43, 8.78, 4.14], "O45": [6.05, 5.76, 4.3], "O46": [0.76, 10.27, 1.14], "O47": [2.78, 3.23, 9.5], "O48": [1.81, 7.35, 7.38], "O49": [5.58, 9.85, 10.35], "O50": [8.08, 4.43, 4.51], "O51": [7.53, 10.13, 8.44], "O52": [6.28, 7.63, 9.26], "O53": [3.29, 3.84, 7.0], "O54": [4.33, 6.8, 6.23], "O55": [10.52, 4.6, 0.42], "O56": [8.95, 1.49, 7.19], "O57": [2.75, 0.55, 10.2], "O58": [6.61, 8.27, 1.22], "O59": [4.0, 8.55, 0.94], "O60": [9.91, 2.73, 2.27], "O61": [2.97, 8.24, 3.13], "O62": [1.12, 8.0, 1.58], "O63": [0.93, 8.61, 9.83], "O64": [8.27, 8.79, 3.0], "O65": [1.73, 1.91, 5.9], "O66": [6.5, 4.29, 7.0], "O67": [9.08, 0.44, 2.24], "O68": [4.9, 9.3, 7.54], "O69": [9.97, 2.68, 5.0], "O70": [6.81, 3.5, 1.24], "O71": [4.1, 1.34, 4.84], "O72": [-0.13, 4.94, 3.57], "Ti73": [7.53, 0.26, 6.55], "Ti74": [-0.62, 4.42, 5.19], "Ti75": [2.81, 5.58, 6.51], "Ti76": [0.62, 4.04, 2.14], "Ti77": [2.39, 1.54, 4.17], "Ti78": [2.83, 2.16, 11.14], "Ti79": [10.36, 1.41, 0.96], "Ti80": [6.63, 4.93, 0.08], "Ti81": [4.56, 0.14, 6.1], "Ti82": [7.0, 7.32, 3.13], "Ti83": [5.91, 1.85, 1.92], "Ti84": [4.88, 7.5, 7.9], "Ti85": [9.0, 1.65, 3.63], "Ti86": [9.2, 8.66, 4.8], "Ti87": [9.77, 5.48, 10.18], "Ti88": [9.52, 2.36, 8.8], "Ti89": [4.16, 10.36, 9.14], "Ti90": [2.43, 2.4, 7.66], "Ti91": [1.58, 8.54, 5.8], "Ti92": [3.72, 4.79, 10.17], "Ti93": [6.8, 0.66, 9.95], "Ti94": [6.84, 4.29, 3.14], "Ti95": [7.78, 9.87, 1.47], "Ti96": [1.46, 9.57, 2.8], "Ti97": [2.67, 6.98, 1.54], "Ti98": [10.57, 8.75, 0.02], "Ti99": [10.46, 6.39, 7.28], "Ti100": [4.5, 9.42, 2.48], "Ti101": [0.01, 1.09, 6.36], "Ti102": [2.07, 7.3, 9.3], "Ti103": [7.72, 8.19, 8.07], "Ti104": [3.97, 6.92, 4.31], "Ti105": [6.11, 2.94, 8.19], "Ti106": [3.55, 4.41, 2.94], "Ti107": [5.35, 7.99, 10.91], "Au108": [7.19, 5.58, 5.88]}}, "gap_in_hse06_ev": 4.22, "gap_in_r2scan_ev": 2.98, "levels": [{"charges": "0/−1", "above_valence_edge_in_hse06_ev": 1.07, "below_conduction_edge_in_hse06_ev": 3.15, "above_valence_edge_in_r2scan_ev": 0.72}, {"charges": "−1/−2", "above_valence_edge_in_hse06_ev": 2.95, "below_conduction_edge_in_hse06_ev": 1.26, "above_valence_edge_in_r2scan_ev": 2.22}, {"charges": "−2/−3", "above_valence_edge_in_hse06_ev": 2.27, "below_conduction_edge_in_hse06_ev": 1.94, "above_valence_edge_in_r2scan_ev": 1.39}, {"charges": "−1/−3", "above_valence_edge_in_hse06_ev": 2.61, "below_conduction_edge_in_hse06_ev": 1.6, "above_valence_edge_in_r2scan_ev": 1.81}], "vertical_levels": [{"from_charge": "0", "to_charge": "−1", "above_valence_edge_in_hse06_ev": 2.66, "below_conduction_edge_in_hse06_ev": 1.55}, {"from_charge": "−1", "to_charge": "0", "above_valence_edge_in_hse06_ev": 0.11, "below_conduction_edge_in_hse06_ev": 4.11}, {"from_charge": "−1", "to_charge": "−2", "above_valence_edge_in_hse06_ev": 3.99, "below_conduction_edge_in_hse06_ev": 0.23}, {"from_charge": "−2", "to_charge": "−1", "above_valence_edge_in_hse06_ev": 1.69, "below_conduction_edge_in_hse06_ev": 2.53}, {"from_charge": "−2", "to_charge": "−3", "above_valence_edge_in_hse06_ev": 4.13, "below_conduction_edge_in_hse06_ev": 0.08}, {"from_charge": "−3", "to_charge": "−2", "above_valence_edge_in_hse06_ev": 0.66, "below_conduction_edge_in_hse06_ev": 3.56}], "u_by_charge_in_hse06_ev": {"−1": 1.89, "−2": -0.68}, "states_in_hse06": [{"charge": "0", "unpaired_electrons": 1, "carriers": "on or beside the defect", "lowest_of_the_charges_tried_at_fermi_levels": "below 1.07 eV", "formation_energy_in_r2scan_ev": 11.37, "bonds_of_the_added_Au": "O at 1.94, O at 1.97, O at 1.97, O at 1.98, O at 2.28 Å", "atoms_with_most_spin": [{"atom": "O45", "spin": 0.61, "from_the_added_atom_angstrom": 2.3, "bonds": "Ti at 2.04, Ti at 2.06, Au at 2.28, Ti at 2.50 Å"}, {"atom": "Au108", "spin": 0.21}], "other_minima": [{"uncorrected_energy_over_this_in_hse06_ev": 0.11, "unpaired_electrons": 1}, {"uncorrected_energy_over_this_in_hse06_ev": 0.23, "unpaired_electrons": 1}, {"uncorrected_energy_over_this_in_hse06_ev": 0.28, "unpaired_electrons": 1, "carriers": "some trapped elsewhere in the film"}], "unpaired_electrons_tried_in_either_method": [1, 3], "starts": {"HSE06": 4, "r²SCAN": 15}, "largest_force_ev_per_angstrom": 0.044, "relaxed_positions_of_atoms_that_moved_over_0.15_angstrom": {"O1": [3.3, 9.04, 5.4], "O6": [6.17, 10.07, 5.57], "O8": [7.99, 7.1, 4.55], "O9": [8.75, 0.17, 4.93], "O14": [5.34, 8.31, 3.58], "O16": [0.91, 0.62, 4.04], "O17": [9.8, 4.99, 6.46], "O18": [6.51, 1.75, 6.8], "O21": [2.32, 3.08, 3.18], "O23": [2.13, 6.91, 4.85], "O25": [3.61, 4.9, 4.76], "O28": [0.89, 10.02, 6.45], "O30": [3.3, 0.74, 7.58], "O31": [9.8, 3.91, 9.06], "O32": [1.67, 4.84, 6.76], "O34": [4.08, 6.28, 2.63], "O36": [4.43, 1.72, 0.93], "O37": [5.21, 1.35, 9.11], "O38": [9.18, 7.1, 8.25], "O43": [9.86, 7.16, -0.15], "O45": [5.93, 5.87, 4.01], "O48": [1.7, 7.51, 7.49], "O50": [7.89, 4.42, 4.51], "O53": [4.05, 3.46, 7.24], "O55": [10.4, 4.7, 0.67], "O56": [9.14, 1.19, 7.29], "O61": [2.9, 8.37, 3.04], "O65": [1.69, 2.35, 5.9], "O66": [6.65, 4.43, 7.12], "O69": [9.87, 2.53, 5.13], "O71": [3.97, 1.22, 5.04], "O72": [0.23, 4.62, 3.92], "Ti74": [0.34, 3.96, 5.53], "Ti75": [3.44, 5.09, 6.65], "Ti81": [4.36, -0.23, 6.1], "Ti82": [6.88, 7.36, 2.97], "Ti88": [9.48, 2.23, 8.88], "Ti90": [2.52, 2.33, 7.76], "Ti91": [1.43, 8.34, 5.82], "Ti93": [6.74, 0.71, 9.81], "Ti99": [10.63, 6.36, 7.31], "Ti104": [3.82, 7.14, 4.44], "Ti105": [6.06, 3.04, 7.97], "Au108": [7.32, 5.74, 5.81]}}, {"charge": "−1", "unpaired_electrons": 0, "carriers": "on or beside the defect", "lowest_of_the_charges_tried_at_fermi_levels": "above 1.07 eV and below 2.61 eV", "formation_energy_in_r2scan_ev": 12.09, "correction_included_in_hse06_ev": -0.1, "bonds_of_the_added_Au": "O at 1.93, O at 1.95, O at 1.97, O at 1.98 Å", "unpaired_electrons_tried_in_either_method": [0, 2], "starts": {"HSE06": 2, "r²SCAN": 23}, "largest_force_ev_per_angstrom": 0.028, "relaxed_positions_of_atoms_that_moved_over_0.15_angstrom": {"O1": [3.17, 9.09, 5.42], "O3": [0.8, 1.89, 8.12], "O6": [6.12, 10.18, 5.68], "O8": [7.94, 7.14, 4.58], "O9": [8.66, 0.15, 4.86], "O10": [9.72, 1.29, 10.42], "O13": [6.61, 7.29, 7.01], "O17": [10.14, 5.02, 6.53], "O18": [6.67, 1.91, 6.78], "O20": [7.97, 5.29, 10.21], "O23": [2.05, 6.87, 4.88], "O26": [7.36, 5.82, 1.86], "O28": [0.78, 10.03, 6.44], "O30": [3.42, 0.84, 7.54], "O31": [9.78, 3.9, 8.97], "O32": [2.07, 4.32, 7.05], "O34": [3.99, 6.27, 2.59], "O37": [5.26, 1.4, 9.14], "O40": [3.8, 5.91, 8.49], "O44": [0.28, 8.8, 4.11], "O45": [6.0, 5.76, 3.81], "O48": [1.64, 7.5, 7.48], "O50": [7.93, 4.45, 4.69], "O53": [4.34, 3.39, 7.25], "O56": [9.17, 1.28, 7.25], "O58": [6.46, 8.34, 1.24], "O61": [2.87, 8.33, 3.05], "O62": [0.98, 7.95, 1.65], "O65": [1.83, 2.04, 5.87], "O66": [6.75, 4.59, 7.31], "O68": [4.73, 9.26, 7.6], "O69": [9.89, 2.5, 5.02], "O71": [4.03, 1.15, 4.86], "Ti74": [-0.85, 4.22, 5.08], "Ti75": [3.64, 4.97, 6.69], "Ti81": [4.26, -0.15, 6.1], "Ti82": [6.84, 7.28, 2.97], "Ti87": [9.81, 5.34, 10.19], "Ti88": [9.52, 2.21, 8.85], "Ti90": [2.49, 2.56, 7.64], "Ti91": [1.39, 8.37, 5.77], "Ti99": [10.57, 6.54, 7.37], "Ti101": [0.22, 1.15, 6.44], "Ti104": [3.75, 7.07, 4.44], "Ti105": [6.17, 3.1, 8.02], "Au108": [7.32, 5.85, 5.94]}}, {"charge": "−2", "unpaired_electrons": 1, "carriers": "on or beside the defect", "formation_energy_in_r2scan_ev": 14.31, "correction_included_in_hse06_ev": -0.1, "bonds_of_the_added_Au": "O at 2.02, O at 2.08, O at 2.09, O at 2.20 Å", "atoms_with_most_spin": [{"atom": "Au108", "spin": 0.54}, {"atom": "O13", "spin": 0.1, "from_the_added_atom_angstrom": 2.1, "bonds": "Ti at 1.80, Ti at 1.91, Au at 2.09 Å"}], "unpaired_electrons_tried_in_either_method": [1], "starts": {"HSE06": 1, "r²SCAN": 16}, "largest_force_ev_per_angstrom": 0.027, "relaxed_positions_of_atoms_that_moved_over_0.15_angstrom": {"O1": [3.17, 9.14, 5.42], "O3": [0.8, 1.91, 8.12], "O6": [6.12, 10.15, 5.68], "O9": [8.64, 0.18, 4.85], "O10": [9.74, 1.3, 10.44], "O13": [6.54, 7.46, 6.97], "O17": [10.11, 5.01, 6.54], "O18": [6.66, 1.88, 6.79], "O23": [2.08, 6.88, 4.89], "O25": [3.67, 4.95, 4.72], "O26": [7.36, 5.84, 1.85], "O28": [0.78, 10.04, 6.44], "O31": [9.8, 3.89, 9.0], "O32": [2.07, 4.34, 7.04], "O34": [4.02, 6.27, 2.59], "O37": [5.25, 1.4, 9.18], "O38": [9.11, 7.18, 8.3], "O40": [3.81, 5.92, 8.49], "O45": [6.05, 5.77, 3.84], "O48": [1.66, 7.51, 7.48], "O53": [4.34, 3.42, 7.25], "O56": [9.18, 1.27, 7.26], "O58": [6.46, 8.34, 1.24], "O65": [1.84, 2.04, 5.87], "O66": [6.82, 4.53, 7.42], "O68": [4.69, 9.3, 7.62], "O69": [9.91, 2.48, 5.02], "O71": [4.05, 1.19, 4.87], "O72": [0.04, 4.82, 3.65], "Ti74": [-0.8, 4.21, 5.06], "Ti75": [3.64, 4.99, 6.69], "Ti81": [4.27, -0.12, 6.11], "Ti82": [6.89, 7.29, 2.99], "Ti88": [9.52, 2.21, 8.87], "Ti90": [2.49, 2.58, 7.65], "Ti91": [1.42, 8.37, 5.77], "Ti94": [6.84, 4.37, 3.01], "Ti99": [10.55, 6.54, 7.37], "Ti101": [0.22, 1.16, 6.45], "Ti104": [3.78, 7.05, 4.43], "Ti105": [6.16, 3.1, 8.06], "Au108": [7.39, 5.83, 5.98]}}, {"charge": "−3", "unpaired_electrons": 0, "carriers": "on or beside the defect", "lowest_of_the_charges_tried_at_fermi_levels": "above 2.61 eV", "formation_energy_in_r2scan_ev": 15.7, "correction_included_in_hse06_ev": -0.01, "bonds_of_the_added_Au": "O at 1.94, O at 1.99, Ti at 3.17 Å", "other_minima": [{"uncorrected_energy_over_this_in_hse06_ev": 0.42, "unpaired_electrons": 0}], "unpaired_electrons_tried_in_either_method": [0, 2], "starts": {"HSE06": 3, "r²SCAN": 17}, "largest_force_ev_per_angstrom": 0.018, "relaxed_positions_of_atoms_that_moved_over_0.15_angstrom": {"O4": [6.96, 2.21, 3.34], "O5": [7.48, 2.2, 9.23], "O7": [8.9, 9.61, 0.25], "O8": [8.59, 6.69, 4.25], "O9": [8.68, 0.65, 4.98], "O13": [6.58, 7.36, 6.95], "O16": [0.89, 0.66, 3.95], "O17": [9.71, 5.07, 6.47], "O19": [10.48, 7.5, 5.94], "O23": [2.17, 7.07, 5.01], "O24": [4.96, 3.42, 2.88], "O26": [7.1, 5.8, 1.8], "O27": [8.45, 9.0, 6.28], "O28": [0.55, 10.17, 6.4], "O30": [3.33, 0.92, 7.71], "O31": [9.71, 3.99, 9.02], "O32": [1.72, 4.91, 7.0], "O38": [9.19, 7.02, 8.27], "O40": [3.78, 5.99, 8.49], "O43": [9.78, 7.21, -0.07], "O45": [6.21, 5.72, 4.03], "O46": [0.75, 10.31, 1.29], "O48": [1.82, 7.77, 7.57], "O50": [8.35, 4.07, 3.52], "O53": [4.04, 3.5, 7.26], "O55": [10.45, 4.76, 0.49], "O63": [0.97, 8.68, 10.0], "O64": [8.17, 8.78, 3.14], "O65": [1.75, 2.14, 5.9], "O66": [6.96, 4.07, 7.51], "O67": [8.96, 0.6, 2.37], "O69": [9.84, 2.86, 4.99], "O70": [6.71, 3.46, 1.1], "O72": [0.23, 4.89, 3.66], "Ti73": [7.57, 0.22, 6.4], "Ti74": [-1.03, 4.68, 4.81], "Ti75": [3.4, 5.16, 6.73], "Ti82": [7.01, 7.2, 3.02], "Ti83": [5.85, 1.8, 1.78], "Ti85": [8.76, 2.03, 3.64], "Ti86": [9.31, 8.32, 4.74], "Ti91": [1.6, 8.66, 5.92], "Ti94": [6.67, 4.26, 2.91], "Ti95": [7.78, 9.92, 1.62], "Ti99": [10.71, 6.27, 7.28], "Ti101": [-0.06, 1.3, 6.28], "Ti104": [3.81, 6.98, 4.42], "Ti105": [5.93, 2.88, 8.17], "Au108": [6.6, 4.89, 5.79]}}]}